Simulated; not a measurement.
{"formula": "PtTeSe4", "space_group": "C2/m", "property": "point defect", "of": {"defect": "Nb on Te's site"}, "method": {"name": "r²SCAN+rVV10 supercell at one k-point, searched from several starting structures in PBEsol, corrected for its size, and set against HSE06's band edges", "program": "VASP 6.6.1, with our DFT code for the band edges and the permittivity, and pydefect 0.10.1 for the correction"}, "notes": ["Where Nb has a partly filled d or f shell, its levels are less sure, since r²SCAN misplaces such a shell.", "Each charge's spin was chosen at a k-point that splits degenerate levels, and in PBEsol unless another came close there, so a higher one may be the true one. Only the nearest neighbours are listed, so longer bonds may be left out.", "The remaining notes are on the crystal's structure and ground state.", "Without spin–orbit coupling, a narrow gap in r²SCAN+rVV10 of a compound of Sb, Te, Hg or Tl can be too wide as well as too narrow."], "caution": "Some of these results are doubtful; see the notes after them.", "structure": {"cell": {"a": 12.075, "b": 3.797, "c": 6.588, "beta": 101.02}, "sites": [["Pt", "2a", 0, 0, 0], ["Te", "2d", 0, 0.5, 0.5], ["Se", "4i", 0.1329, 0, 0.3474], ["Se", "4i", 0.3791, 0, 0.0923]], "relaxed_in": "r²SCAN+rVV10", "starting_structure": "a calculated one from the Open Quantum Materials Database"}, "values": {"host_band_gap_eV": 0.43, "stable_charges": [1, -1], "transition_levels": [{"charges": "+1/-1", "above_valence_band_eV": 0.27, "below_conduction_band_eV": 0.15}], "formation_energy_with_fermi_level_at_valence_band_top_eV": {"+1": 0.65, "0": 1.06, "-1": 1.2}, "formation_energy_with_fermi_level_in_mid_gap_eV": 0.87, "growth_for_these_energies": {"favours_the_defect": "most", "chemical_potentials_from_elements_at_0_K_eV": {"Nb": -3.2, "Te": -0.03}, "in_equilibrium_with": ["the phases into which the crystal would decompose, in its place", "solid TeSe₂ from the Materials Project", "solid Te₂Se from our own calculations", "solid Nb₂Se₉ from the Materials Project"]}, "unpaired_electrons": {"+1": 0, "-1": 2}}, "ground_state": {"method": "r²SCAN+rVV10", "program": "our DFT code", "energy_above_hull_meV_per_atom": 63, "magnetic_order": "none"}, "notes_on_the_results": {"notes": ["Charges from +1 to −1 were calculated, in a supercell of 48 atoms whose images lie 10.1 Å apart. There, at one mean-value k-point, away from Γ, VASP relaxed 13 defect structures with PBEsol, and then, with r²SCAN+rVV10, the best at each charge that the defect held. A relaxation stops, often at its first step in the second functional, once it is predicted to gain under 4 meV more in the first or 8 meV in the second, and that gain is counted. One that runs out of steps may have up to 50 meV left. The size correction (after Kumagai and Oba) uses a static permittivity of 13 to 63 by axis, from our DFT code's perturbation theory with r²SCAN. That functional gives this crystal a direct gap of only 0.40 eV, so the permittivity is a rough one, from a coarse k-mesh that avoids the points of high symmetry.", "Aligned by the mean electrostatic potential, HSE06's valence-band top lies 0.12 eV below r²SCAN+rVV10's, and its conduction-band bottom 0.20 eV above r²SCAN+rVV10's, whose gap is 0.11 eV with the supercell's settings. These values leave out spin–orbit coupling, which widens the ground state's gap by 0.02 eV. Unless it is said below, a deep level stays put while those edges move, so its depth changes by that edge's shift.", "The level (+1/−1) takes more than one electron at once (negative U), and there the charge 0 lies 0.13 eV higher.", "At a charge of +1, it has 6 Se at 2.50 to 2.86 Å, where Te had 6 Se at 2.80 Å, and lies 0.5 Å off the site. At a charge of −1, with two unpaired electrons and 56% of the atoms' spin on one Nb, it has 6 Se at 2.63 to 2.67 Å, where Te had 6 Se at 2.80 Å.", "These energies put the crystal 63 meV per atom above its competing phases of other formulas, so it is taken as level with them, which narrows the chemical potentials' range or fixes them.", "No growth is in equilibrium with so unstable a crystal. Its own atoms' chemical potentials are on average 0.06 eV higher than those that are used, and one element's may be many times that, which would shift the formation energies, but not the levels.", "The remaining notes are on the crystal's structure and ground state.", "The crystal's relaxation began in space group P-1 with 6 atoms in the primitive cell, and ended within 0.03 Å of the higher symmetry of space group C2/m."], "on_the_method": {"known_error": "Twenty donors' levels were 0.15 eV from measured ones on average, but the seven deeper than 0.1 eV were 0.4 off and the worst 1.4; formation energies were 0.5 eV off for Schottky and Frenkel pairs, nearly all in halides, and a like calculation of neutral oxygen vacancies was 0.8 eV off."}}, "run_times": {"this_property": ["Our DFT code, r²SCAN single point, 2 runs (6 atoms): 6 s (72 k-points) and 15 s (288 k-points) on 4 vCPUs (AMD EPYC).", "Our DFT code, r²SCAN single point with band energies (6 atoms, 160 k-points, bands at 390 k-points): 10 s on 16 vCPUs (AMD EPYC).", "Our DFT code, r²SCAN single point with band energies, 2 runs (6 atoms, 160 k-points): 14 s (bands at 91 k-points) and 14 s (bands at 90 k-points) on 4 vCPUs (AMD EPYC).", "Our DFT code, HSE06 single point with band energies, 3 runs (6 atoms, 112 k-points): from 3.0 min (bands at 9 k-points) to 4.0 min (bands at 14 k-points) on 16 vCPUs (AMD EPYC), summing to 10 min.", "Our DFT code, HSE06 single point (6 atoms, 112 k-points): 87 s on 16 vCPUs (AMD EPYC).", "Our DFT code, r²SCAN single point with band energies (6 atoms, 128 k-points, bands at 4 k-points): 10 s on 4 vCPUs (AMD EPYC).", "Our DFT code, r²SCAN DFPT permittivity and Born charges with their ground state (6 atoms, 72 k-points): 91 s on 16 vCPUs (AMD EPYC).", "Our DFT code, r²SCAN DFPT Γ-point phonons with their ground state (6 atoms, 72 k-points): 4.5 min on 16 vCPUs (AMD EPYC).", "pydefect, finite-size charge corrections, 12 runs: 2 to 3 s each on 4 vCPUs, summing to 26 s.", "Its runs, timed or not, include those on the perfect crystal, and any on an element, but not those behind its hull of competing phases."]}}